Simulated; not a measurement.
{"formula": "La2Ni4CuSb3", "space_group": "P-4m2", "property": "electric field gradients and quadrupole couplings", "method": {"name": "r²SCAN", "program": "our DFT code", "known_error": "In our tests on 74 crystals, 83 quadrupole couplings of various elements lay typically 10% from the measured ones, and within 25% four times in five, though small ones can be far off."}, "notes": ["The gradients are for atoms at rest. Vzz is the tensor's principal value of largest size. A coupling is the size of eQVzz/h, for the isotope's tabulated quadrupole moment Q (Stone, IAEA, INDC(NDS)-0833, 2021). A site's number counts its element's sites in the structure's order.", "Spin–orbit coupling is left out, which can move the gradients at and beside Sb. In our tests it moved some heavy elements' by next to nothing, and Bi's in Bi₂Se₃ by over half."], "caution": "Some of these results are doubtful; see the notes after them.", "values": {"sites": {"La": {"Vzz_1e21_V_per_m2": -0.66, "asymmetry": 0.5, "isotope": "139La", "quadrupole_coupling_size_MHz": 3.3, "highest_NQR_line_MHz": 0.688}, "Ni1": {"Vzz_1e21_V_per_m2": 1.17, "asymmetry": 0.0, "isotope": "61Ni", "quadrupole_coupling_size_MHz": 4.58, "highest_NQR_line_MHz": 2.29}, "Ni2": {"Vzz_1e21_V_per_m2": 0.09, "asymmetry": 0.0, "isotope": "61Ni", "quadrupole_coupling_size_MHz": 0.334, "highest_NQR_line_MHz": 0.167}, "Ni3": {"Vzz_1e21_V_per_m2": -1.24, "asymmetry": 0.92, "isotope": "61Ni", "quadrupole_coupling_size_MHz": 4.87, "highest_NQR_line_MHz": 2.76}, "Cu": {"Vzz_1e21_V_per_m2": 2.78, "asymmetry": 0.0, "Vzz_axis": "along c", "isotope": "63Cu", "quadrupole_coupling_size_MHz": 14.8, "highest_NQR_line_MHz": 7.39}, "Sb1": {"Vzz_1e21_V_per_m2": -7.41, "asymmetry": 0.0, "isotope": "121Sb", "quadrupole_coupling_size_MHz": 97.3, "highest_NQR_line_MHz": 29.2}, "Sb2": {"Vzz_1e21_V_per_m2": -2.82, "asymmetry": 0.99, "isotope": "121Sb", "quadrupole_coupling_size_MHz": 37.0, "highest_NQR_line_MHz": 9.82}}}, "structure": {"cell": {"a": 4.381, "c": 9.965}, "sites": [["La", "2g", 0, 0.5, 0.2482], ["Ni", "1a", 0, 0, 0], ["Ni", "1b", 0.5, 0.5, 0], ["Ni", "2g", 0, 0.5, 0.6169], ["Cu", "1c", 0.5, 0.5, 0.5], ["Sb", "1d", 0, 0, 0.5], ["Sb", "2g", 0, 0.5, 0.8694]], "relaxed_in": "r²SCAN", "starting_structure": "a calculated one from the Alexandria database"}, "ground_state": {"method": "r²SCAN", "program": "our DFT code", "energy_above_hull_meV_per_atom": 17, "magnetic_order": "none"}, "notes_on_the_results": {"notes": ["By Löwdin's projections, Cu's d orbitals hold 9.77 electrons, and dxy + dx²−y² − (dxz + dyz)/2 − dz² is −0.01, with z along the axis of Vzz. These counts move charge from anions to cations, so they compare only between sites with like neighbours, and to about 0.03 electron. A positive imbalance makes Vzz more positive, but uneven p orbitals, which aren't counted, often outweigh it.", "The gradient at Ni1, Ni2 and Ni3 is less sure than the known error says. In our repeats of gradients over 0.3 × 10²¹ V/m² that passed our other checks, our DFT code's and VASP's sizes differed by over a quarter at 17 of 48 sites of Ni and 12 of 44 of Ir, against 4% of all others.", "At La, Ni1, Ni2, Ni3, Sb1 and Sb2, a coarser mesh of k-points may change the gradient by up to a quarter, or by 0.04 × 10²¹ V/m² where it is small.", "Where the asymmetry is near 1, Vzz's sign and axis say little."]}, "run_times": {"this_property": ["Our DFT code, r²SCAN single point with electric field gradients (10 atoms, 2,028 k-points): 43 s on 16 vCPUs (AMD EPYC).", "Our DFT code, r²SCAN single point with electric field gradients (10 atoms, 968 k-points): 96 s on 4 vCPUs (AMD EPYC).", "Our DFT code, r²SCAN single point (10 atoms, 486 k-points): 70 s on 4 vCPUs (AMD EPYC).", "Together these used 23 vCPU-minutes."]}}